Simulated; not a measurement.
{"formula": "Ti4Rh7Ge6", "space_group": "Im-3m", "property": "plasma frequency and Fermi velocity", "method": {"name": "r²SCAN", "program": "The DFT code and BoltzTraP2 26.3.1", "known_error": "In our tests on 28 metals, its plasma frequencies missed the measured ones by 13% in the median and were mostly too high, most of all in the magnets Fe and FeSn, at 1.7 and 2.6 times the measured."}, "notes": ["BoltzTraP2 interpolated the bands from 47 irreducible k-points. The sums over the Fermi surface are at 300 K, without spin–orbit coupling. The plasma frequency is Drude's, unscreened. All electrons are taken to have one mean free path λ, which isn't calculated. Correlations that make electrons heavier are left out."], "values": {"plasma_frequency_eV": 1.92, "rms_fermi_velocity_1e5_m_per_s": 2.55, "resistivity_times_mean_free_path_1e-16_ohm_m2": 35.6}, "structure": {"cell": {"a": 7.971}, "sites": [["Ti", "8c", 0.25, 0.25, 0.25], ["Rh", "2a", 0, 0, 0], ["Rh", "12d", 0.25, 0, 0.5], ["Ge", "12e", 0.3117, 0, 0]], "relaxed_in": "r²SCAN", "starting_structure": "a calculated one from the Alexandria database"}, "ground_state": {"method": "r²SCAN", "program": "dft", "energy_above_hull_meV_per_atom": 39, "magnetic_order": "none"}, "notes_on_the_results": {"notes": ["On their own k-mesh, these sums have 0.32 states per eV and atom at the Fermi level."]}, "run_times": {"this_property": ["r²SCAN single point with band energies (17 atoms, 6×6×6 k-mesh, bands at 20 k-points): 12 s on 4 vCPUs (AMD EPYC).", "r²SCAN single point with band energies, 2 runs (17 atoms, 6×6×6 k-mesh): 11 s (bands at 47 k-points) and 26 s (bands at 320 k-points) on 16 vCPUs (Intel Xeon).", "BoltzTraP2, band interpolation and Boltzmann transport, 2 runs (17 atoms, 11 bands): 4 s (20 irreducible k-points) and 4 s (47 irreducible k-points) on 4 vCPUs (AMD EPYC).", "Together these used 11 vCPU-minutes."]}}